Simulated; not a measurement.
{"formula": "Sr2PbO4", "space_group": "Pbam", "property": "elastic stiffness", "method": {"name": "r²SCAN, from the stresses under strains of about 1% with the atoms relaxed, at 0 K", "program": "dft", "known_error": "In our tests of r²SCAN on semiconductors and insulators without moments, the bulk modulus was typically 6% from the measured one (167 crystals), and the shear modulus 4%, mostly too high (57)."}, "notes": ["The constants are the independent ones, in Voigt's notation, with x along a and y in the plane of a and b.", "The first three moduli are a polycrystal's, as Hill's means of Reuss's and Voigt's bounds, and they give the sound speeds and the Debye temperature. The hydrostatic bulk modulus is a single crystal's, in the limit of zero pressure. The minimum conductivity is Cahill's estimate of what vibrations alone would carry in the same solid fully disordered, at high temperature, and isn't the crystal's.", "An elastically stable crystal can still have unstable vibrations.", "The values leave out spin–orbit coupling.", "The remaining notes are on the crystal's structure and ground state.", "The gap in r²SCAN is typically 20 to 30% too narrow, by our tests."], "caution": "The crystal's structure or ground state is in some doubt; see the notes after the results.", "values": {"bulk_modulus_GPa": 104, "shear_modulus_GPa": 49.5, "young_modulus_GPa": 128, "poisson_ratio": 0.29, "elastically_stable": true, "elastic_constants_GPa": {"C11": 196, "C12": 76.2, "C13": 55.1, "C22": 142, "C23": 78.1, "C33": 183, "C44": 56.2, "C55": 40.3, "C66": 53.6}, "density_g_per_cm3": 6.75, "hydrostatic_bulk_modulus_GPa": 104, "bulk_modulus_bounds_GPa": [104, 104], "shear_modulus_bounds_GPa": [48.2, 50.8], "universal_anisotropy_index": 0.27, "bulk_over_shear_modulus": 2.1, "young_moduli_along_x_y_z_GPa": [154, 93.5, 139], "linear_compressibilities_along_x_y_z_per_TPa": [2.75, 3.93, 2.97], "longitudinal_sound_speed_km_per_s": 5.02, "transverse_sound_speed_km_per_s": 2.71, "mean_sound_speed_km_per_s": 3.02, "debye_temperature_K": 359, "minimum_lattice_thermal_conductivity_W_per_m_K": 0.93}, "structure": {"cell": {"a": 6.168, "b": 10.132, "c": 3.512}, "sites": [["Sr", "4g", 0.0742, 0.3191, 0], ["Pb", "2b", 0, 0, 0.5], ["O", "4g", 0.2247, 0.0508, 0], ["O", "4h", 0.1329, 0.8072, 0.5]], "relaxed_in": "r²SCAN", "starting_structure": "a measured one from the Crystallography Open Database"}, "ground_state": {"method": "r²SCAN", "program": "dft", "energy_above_hull_meV_per_atom": 0, "magnetic_order": "none"}, "notes_on_the_results": {"notes": ["The remaining notes are on the crystal's structure and ground state.", "Learned potentials relaxed some other structures of this formula and put them higher, and DFT didn't calculate them, so one may still be lower."]}, "run_times": {"this_property": ["r²SCAN relaxation in a fixed cell for the elastic constants, 3 runs (14 atoms, 96 k-points): from 6 s (4 steps) to 8 s (5 steps) on 16 vCPUs (AMD EPYC), summing to 21 s.", "r²SCAN relaxation in a fixed cell for the elastic constants, 4 runs (14 atoms, 96 k-points): from 15 s (3 steps) to 30 s (4 steps) on 4 vCPUs, summing to 83 s.", "Together these used 11 vCPU-minutes."]}}